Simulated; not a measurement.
{"formula": "La2CuGe6", "space_group": "Amm2", "property": "surface energy and work function", "of": {"face": "(1 1 3)", "terminations": ["CuGe3, with 2 La at 0.46 Å beneath it as cut", "3 Ge, with 2 La at 0.42 Å beneath it as cut"]}, "method": {"name": "r²SCAN on a slab", "program": "dft", "known_error": "In our r²SCAN tests, work functions were 0.2 eV too low on average and up to 0.7 (37 faces of 16 crystals), and five elements' mean surface energies within 21% of measurement; compounds' are untested."}, "notes": ["The surface stress is rough: in our test on one face of a metal, it went from 0.8 to 1.9 N/m with the mesh and the thickness.", "The cut breaks 14.2 La–Ge (3.14 to 3.37 Å), 2.8 Cu–Ge (2.41 to 2.46 Å), 2.8 La–Cu (3.21 Å) and 1.4 Ge–Ge (2.53 Å) bonds per nm², besides 2.8 Ge–Ge (2.95 Å) contacts, for the two new faces together.", "The slab's two sides differ, so its energy and stress are their means, and any pair of numbers is in the order of the terminations.", "The slab is bare and stoichiometric. A learned potential (PET-OMat) chose its cut and starting positions, from which r²SCAN relaxed it, with its middle held. A reconstruction may have been missed, and no other thickness was tried."], "values": {"mean_surface_energy_J_per_m2": 0.77, "work_function_eV": [3.84, 3.55], "mean_tensile_surface_stress_averaged_over_directions_N_per_m": 0.4, "outer_atoms_move_out_from_slab_middle_A": [{"Ge": {"least": -0.36, "greatest": -0.06}, "Cu": -0.31}, {"Ge": {"least": -0.26, "greatest": -0.01}}]}, "structure": {"cell": {"a": 4.239, "b": 4.113, "c": 22.178}, "sites": [["La", "2a", 0, 0, 0], ["La", "2a", 0, 0, 0.3303], ["Cu", "2b", 0.5, 0, 0.5568], ["Ge", "2a", 0, 0, 0.6127], ["Ge", "2a", 0, 0, 0.7233], ["Ge", "2b", 0.5, 0, 0.1134], ["Ge", "2b", 0.5, 0, 0.2244], ["Ge", "2b", 0.5, 0, 0.4483], ["Ge", "2b", 0.5, 0, 0.8818]], "relaxed_in": "r²SCAN", "starting_structure": "a calculated one from the Materials Project", "slab": {"atoms": 36, "thickness_A": 11.0, "surface_cell": {"a": 5.91, "b": 12.05, "gamma": 97.7}}}, "ground_state": {"method": "r²SCAN", "program": "dft", "energy_above_hull_meV_per_atom": 68, "magnetic_order": "none"}, "run_times": {"this_property": ["The learned potential PET-OMat, first guess at the structure, which DFT may not use (9 atoms): 9 s on 4 vCPUs (AMD EPYC).", "The learned potential PET-OMat, screening and relaxations of candidate slabs, 3 runs (at most 112 atoms): from 34 s (1 face) to 5.8 min (14 faces) on 16 vCPUs, summing to 6.9 min.", "r²SCAN relaxation in a fixed cell, 3 runs (cell with vacuum): from 17 s (9 atoms, 81 k-points, 4 steps) to 1.9 min (27 atoms, 36 k-points, 6 steps) on 16 vCPUs (AMD EPYC), summing to 3.4 min.", "r²SCAN single point, 4 runs: from 44 s (9 atoms, 1,092 k-points) to 94 s (27 atoms, 70 k-points, cell with vacuum) on 16 vCPUs (AMD EPYC), summing to 4.5 min.", "r²SCAN single point, 2 runs (9 atoms): 45 s (182 k-points, cell with vacuum) and 4.0 min (1,200 k-points) on 4 vCPUs.", "Together these used 4.3 vCPU-hours.", "These runs were for 3 cuts of its faces together."]}}